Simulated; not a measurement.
{"defect": "a vacancy of O", "place": "9.9 Å from the electrode's outer plane at interface 2, in the monoclinic HfO₂", "stack": "monoclinic HfO₂(010) between Mo(110) electrodes with 5.6 more O per nm²", "series": ["A vacancy of O (3-fold in the interior), in a stack of monoclinic HfO₂(010) between Mo(110) electrodes with 5.6 more O per nm², by its depth", "A vacancy of O in the middle of the oxide, for monoclinic HfO₂ between electrodes, by the electrode"], "model": "The clean cell has 255 atoms and an area of 107 Å², with sides of 10.6 and 10.2 Å. It repeats the electrode and the oxide with no vacuum, so it's a shorted capacitor with two interfaces, whose outer planes of metal are 21.5 Å apart. The electrode is 5 atomic planes of bcc Mo(110). It's strained by +2.5% and −1.0% in the plane, to fit the oxide, which has r²SCAN's lattice. The oxide has 6 O atoms beyond its formula for each interface. From interface 1 to 2, its planes of 8 cations have 14, 16, 16, 16, 16, 16, 16 and 14 O atoms before, between and after them. The learned potential PET-MAD annealed its faces from 2200 K, with springs that kept the electrode whole and the layers from mixing. r²SCAN took the lowest of 3 such stacks, tried 14 local disturbances on it (none of the last round lowered it by over 0.06 eV), and relaxed its atoms and period. It is one model, and a real interface has many structures.", "method": "Plane-wave PAW DFT, with waves that fade out about a cutoff of 510 eV and end at 561, a shifted 2×2×1 k-mesh and 0.2 eV of Gaussian smearing, extrapolated to none. The meta-GGA r²SCAN and the screened hybrid HSE06 each relaxed all the atoms, and the meta-GGA LAK is a single point on r²SCAN's structures. Each functional's last run had a search for lower electronic states, and a free spin unless a note says otherwise. A hybrid gives the oxide the widest gap of these, and is the least suited to the metal. The learned potential PET-MAD relaxed 9 starts at this site. r²SCAN relaxed 1 of the resulting forms and the unrelaxed site, and then the lowest with its ions moved as for a higher and a lower charge. HSE06 began from r²SCAN's lowest, from any near rival of another charge, from the unrelaxed site, and with those moves if a level lay near the Fermi level. Before r²SCAN's lowest form was chosen, another learned potential relaxed 64 distortions of the best so far, which gave no new form to try. The lattice is the clean stack's. Every formation energy includes r²SCAN's step to a 4×4×1 mesh, which is +0.01 eV. The oxide's band edges are its bulk's in the same functional, lined up by the potential at its inner atoms. The cell is neutral, so any charge on the defect comes from the electrodes, whose Fermi level sets it. Every value is for this cell's 9.4 × 10¹³ defects per cm², with no correction to a lone defect. Inside the oxide that density favours smaller charges, lowers a positive defect's levels and raises a negative one's. No value has vibrations or temperature.", "known_errors": "Against 10 measured barriers for electrons, in stacks with stoichiometric interfaces, HSE06 was 1.34 eV off on average (42% of their size), mostly too low. That failed our check, as it did no better between like cases than predicting no change. Against 8 measured barriers for electrons, in stacks with oxidised interfaces, HSE06 was 0.80 eV off on average (25% of their size), mostly too low. That failed our check, as it did no better between like cases than predicting no change. A defect's shift of the barrier had the measured sign in 9 of 9 cases in HSE06, as a median over sites, though 7 of those medians were under 0.1 eV. No formation energy or size of a shift was checked. Where this model's barriers differ from a real gate's, a defect inside the oxide can take another charge there, and its energy differs by about its charge times that. In r²SCAN, doubling the cell's area (at one k-point) lowered the formation energies of charged defects inside the oxide by 0.07 to 0.21 eV in HfO₂ (four cases, averaging 3.5% of their mean size) and by 0.4 to 0.5 eV in SiO₂ (three, 23%). It moved two in amorphous Al₂O₃ by −0.1 and +0.7 eV, the second of which had rebuilt the small cell's glass, and two at an interface by up to 0.06 eV. A harder search, from other random starts, agreed within 0.02 eV in 22 of 23 sampled cases, and lowered one O vacancy in a glass by 1.4 eV (23%). Both used only PET-MAD. Further starts from another learned potential lowered 5 of 50 cases by over 0.1 eV, by a median of 0.4 eV (19%) and up to 4.8, and the method says whether this case had those. No search annealed, so a lower form can still be missed, above all in a glass.", "notes": ["In HSE06 charge +1 is only 0.02 eV higher, and may well be the lower for a lone defect.", "In LAK charge +1 is only 0.05 eV higher, and may well be the lower for a lone defect.", "In r²SCAN charge 0 is as low, within 0.01 eV."], "conventions": "A formation energy exchanges atoms with O₂ molecules. Edges and peaks count from the Fermi level, and the near atoms' places from the defect, with z rising through the oxide from interface 1 to 2. The barrier runs from the Fermi level to the oxide's conduction edge, and HSE06's is for its own relaxed stack. The bands' shift fades towards a far electrode because the two are shorted. A peak is one in the density of Kohn–Sham states on the oxide's atoms near the defect, between −5 and +2.8 eV, and isn't a charge transition level. An orbital of both spins that lay wholly on those atoms would count as two states. The defect's charge state counts from the clean site, and is inferred from the count of electrons, the spin and the electrode's gain of Bader electrons, where those agree. Other charge states are given if they were found within 0.7 eV in r²SCAN, or 0.35 in HSE06. The electrode's gain is a tenth to four fifths of the charge, since the oxide's polarisation offsets part of it, and its outer layer can take part. The energy of moving this site's O atom elsewhere is the vacancy's formation energy plus that of the O in its new place, in a separate cell with r²SCAN's structure, so the two don't interact. A negative scavenging energy means that the electrode's interior would take it. An O that is added at the interface often takes another's site and pushes that one along it or into the oxide, so its energy depends on this model's structure.", "the_site_in_the_clean_stack_in_r²SCAN": [{"atom": "O165", "bonds_angstrom": ["Hf 2.04", "Hf 2.06", "Hf 2.13"], "bader_charge": -1.34}], "formation_energy_eV": {"HSE06": 6.58, "LAK": 6.77, "r²SCAN": 6.86}, "inferred_charge_state": {"HSE06": "0", "LAK": "0", "r²SCAN": "+1"}, "other_charge_states_found_eV_higher": {"HSE06": {"+1": 0.02}, "LAK": {"+1": 0.05}, "r²SCAN": {"0": 0.0}}, "scavenging_energies_eV": {"between the electrode's inner atoms": {"HSE06": 6.08, "LAK": 6.11, "r²SCAN": 6.01}}, "moving_its_O_to_the_nearer_interface_eV": {"HSE06": 2.82, "LAK": 2.97, "r²SCAN": 2.87}, "electron_barrier_of_the_clean_interface_eV": {"HSE06": 1.55, "LAK": 1.36, "r²SCAN": 1.21}, "agreement_of_the_functionals": {"formation_energy": "the same sign in all, with a spread of 0.28 eV, or 4% of its mean size"}, "relaxed_structure": {"HSE06": {"bonds_angstrom": {"Hf181": {"O189": 2.05, "O177": 2.11, "O192": 2.16, "O171": 2.16, "O174": 2.18, "O197": 2.28}, "Hf157": {"O141": 2.03, "O152": 2.09, "O169": 2.13, "O146": 2.17, "O172": 2.25, "O151": 2.28}, "Hf160": {"O152": 2.02, "O176": 2.04, "O174": 2.13, "O148": 2.16, "O144": 2.27, "O170": 2.28}}, "distances_across_the_vacancy_angstrom": {"Hf157–Hf160": {"now": 3.27, "clean": 3.3}, "Hf181–Hf160": {"now": 3.36, "clean": 3.41}, "Hf181–Hf157": {"now": 3.84, "clean": 3.92}}, "largest_move_of_a_host_atom_angstrom": {"within 5 Å": 0.09, "beyond": 0.03}, "near_atoms_angstrom": {"Hf181": [-0.86, 1.03, 1.46], "Hf157": [0.0, -1.71, -1.08], "Hf160": [1.74, 1.03, -0.66], "O174": [0.53, 2.37, 0.46], "O152": [1.71, -0.69, -1.72], "O177": [-2.57, -0.02, 0.8], "O176": [2.65, 0.0, 0.85], "O141": [-0.92, -0.67, -2.55], "O189": [-0.88, -0.68, 2.59], "O169": [-1.28, -2.59, 0.38], "O144": [0.37, 1.93, -2.23], "O172": [1.36, -2.62, 0.47], "O171": [-2.11, 2.43, 0.38], "O192": [0.4, 1.9, 2.98], "Hf159": [-0.85, 3.31, -1.11], "O149": [-2.28, 1.93, -2.14], "Hf185": [-2.65, -1.74, 1.94], "O146": [1.21, -3.1, -2.23], "O170": [3.19, 2.44, 0.4], "O151": [-1.44, -3.12, -2.14], "O148": [3.01, 1.94, -2.15], "O197": [-2.27, 1.93, 3.02]}}, "r²SCAN": {"bonds_angstrom": {"Hf181": {"O189": 2.04, "O197": 2.09, "O192": 2.11, "O177": 2.11, "O171": 2.15, "O174": 2.16}, "Hf157": {"O141": 2.01, "O146": 2.09, "O152": 2.1, "O169": 2.11, "O151": 2.19, "O172": 2.23}, "Hf160": {"O152": 2.03, "O176": 2.04, "O148": 2.07, "O174": 2.12, "O144": 2.22, "O170": 2.23}}, "distances_across_the_vacancy_angstrom": {"Hf157–Hf160": {"now": 3.43, "clean": 3.3}, "Hf181–Hf160": {"now": 3.56, "clean": 3.41}, "Hf181–Hf157": {"now": 4.11, "clean": 3.92}}, "largest_move_of_a_host_atom_angstrom": {"within 5 Å": 0.17, "beyond": 0.06}}, "r²SCAN's other form, which is the lowest in LAK": {"bonds_angstrom": {"Hf181": {"O189": 2.05, "O177": 2.11, "O192": 2.15, "O171": 2.16, "O174": 2.18, "O197": 2.28}, "Hf157": {"O141": 2.02, "O152": 2.1, "O169": 2.13, "O146": 2.17, "O172": 2.24, "O151": 2.28}, "Hf160": {"O152": 2.02, "O176": 2.03, "O174": 2.13, "O148": 2.15, "O144": 2.26, "O170": 2.28}}, "distances_across_the_vacancy_angstrom": {"Hf157–Hf160": {"now": 3.28, "clean": 3.3}, "Hf181–Hf160": {"now": 3.35, "clean": 3.41}, "Hf181–Hf157": {"now": 3.83, "clean": 3.92}}, "largest_move_of_a_host_atom_angstrom": {"within 5 Å": 0.09, "beyond": 0.04}}}, "electrons": {"HSE06": {"oxide_edges_nearest_the_defect_in_the_clean_stack_eV": {"valence": -4.08, "conduction": 1.61}, "those_edges_as_the_layer_of_defects_shifts_them_eV": {"valence": -4.08, "conduction": 1.6}, "peaks_that_it_adds_in_that_gap": [{"eV": -0.69, "state": "filled", "states_on_the_near_atoms": 1.8, "mostly_on": ["Hf181", "Hf157", "Hf160"]}], "bader_electrons_gained_by_the_electrode": 0.0, "bader_charges": {"Hf181": 2.37, "Hf157": 2.4, "Hf160": 2.28}, "their_changes_from_the_clean_stack": {"Hf181": -0.4, "Hf157": -0.37, "Hf160": -0.49}, "spin_on_the_near_atoms_muB": 0.0, "shift_of_the_oxide's_bands_eV_by_distance_from_that_interface": {"4 Å": 0.0, "7 Å": 0.0, "11 Å": -0.01, "15 Å": -0.01, "17 Å": 0.0}}, "LAK": {"oxide_edges_nearest_the_defect_in_the_clean_stack_eV": {"valence": -3.4, "conduction": 1.41}, "those_edges_as_the_layer_of_defects_shifts_them_eV": {"valence": -3.39, "conduction": 1.42}, "peaks_that_it_adds_in_that_gap": [{"eV": -0.46, "state": "filled", "states_on_the_near_atoms": 1.8, "mostly_on": ["Hf181", "Hf157", "Hf160"]}], "bader_electrons_gained_by_the_electrode": 0.0, "bader_charges": {"Hf181": 2.36, "Hf157": 2.41, "Hf160": 2.29}, "their_changes_from_the_clean_stack": {"Hf181": -0.42, "Hf157": -0.37, "Hf160": -0.49}, "spin_on_the_near_atoms_muB": 0.0, "shift_of_the_oxide's_bands_eV_by_distance_from_that_interface": {"4 Å": 0.01, "7 Å": 0.01, "11 Å": 0.01, "15 Å": 0.01, "17 Å": 0.01}}, "r²SCAN": {"oxide_edges_nearest_the_defect_in_the_clean_stack_eV": {"valence": -3.33, "conduction": 1.26}, "those_edges_as_the_layer_of_defects_shifts_them_eV": {"valence": -3.64, "conduction": 0.94}, "peaks_that_it_adds_in_that_gap": [{"eV": -1.16, "state": "filled", "states_on_the_near_atoms": 0.9, "mostly_on": ["Hf157", "Hf160", "Hf181"]}, {"eV": 0.37, "state": "empty", "states_on_the_near_atoms": 0.8, "mostly_on": ["Hf157", "Hf160", "Hf181"]}], "bader_electrons_gained_by_the_electrode": 0.37, "bader_charges": {"Hf181": 2.57, "Hf157": 2.46, "Hf160": 2.48}, "their_changes_from_the_clean_stack": {"Hf181": -0.16, "Hf157": -0.26, "Hf160": -0.25}, "spin_on_the_near_atoms_muB": 0.88, "shift_of_the_oxide's_bands_eV_by_distance_from_that_interface": {"4 Å": -0.12, "7 Å": -0.27, "11 Å": -0.31, "15 Å": -0.23, "17 Å": -0.12}}}, "run_times": ["search of the defect's forms with the learned potential PET-MAD, 3 runs (254 to 256 atoms): 87 to 264 s each on 16 vCPUs (Intel Xeon).", "relaxation with r²SCAN, 16 runs (255 to 256 atoms): 154 to 1,318 s each on 16 vCPUs (AMD EPYC, Intel Xeon).", "single point with r²SCAN, 8 runs (254 to 256 atoms): 266 to 1,521 s each on 32 vCPUs (AMD EPYC).", "relaxation with r²SCAN, 4 runs (254 atoms): 364 to 1,062 s each on 32 vCPUs (AMD EPYC).", "relaxations with a learned potential, and not DFT, 3 runs (254 to 256 atoms): 9 to 12 s each on one shared H100.", "single point with r²SCAN (254 atoms): 73 s on one H200.", "single point with HSE06, 2 runs (255 to 256 atoms): 253 to 310 s each on one H100.", "relaxation with HSE06, 4 runs (254 to 255 atoms): 40 to 217 s each on one H200.", "single point with HSE06, 4 runs (254 to 256 atoms): 215 to 325 s each on one H200.", "relaxation with HSE06, 2 runs (254 atoms): 40 to 197 s each on one H100.", "single point with LAK, 5 runs (254 to 256 atoms): 1,021 to 2,129 s each on 32 vCPUs (AMD EPYC).", "survey of an interstitial's places with the learned potential PET-MAD, 2 runs (256 atoms): 97 to 112 s each on 16 vCPUs (Intel Xeon).", "single point with PBEsol, 3 runs (255 to 256 atoms): 464 to 727 s each on 32 vCPUs (AMD EPYC)."]}